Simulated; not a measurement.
{"property": "core-level binding energies and their shifts (XPS)", "surface": "hydroxylated α-Al₂O₃(1-102), with 4.1 terminal OH and 4.1 bridging OH per nm²", "species": "H2S (hydrogen sulfide), after a reaction on the surface. It is split into SH (bonded to the surface's Al) and H (bonded to the surface's O). Within the adsorbate 1 S–H bond opened. Within the slab 1 Al–O bond opened and 1 Al–O bond formed.", "structure_from": "r²SCAN+rVV10 in our DFT code relaxed it, after a search with a learned potential. That search was for the whole adsorbate and met this product on the way, so other products may lie lower, and the barrier to it wasn't calculated. In that functional it lies at -1.61 eV from the clean slab and the free adsorbate.", "series": ["Core levels of the products of the adsorption of the hydrides of Si, P, S and Cl on hydroxylated α-Al₂O₃(1-102), with 4.1 terminal OH and 4.1 bridging OH per nm², changing the element", "Core levels of the products of the adsorption of H2S on hydroxylated Al₂O₃, changing its form and face", "Core levels of the products of the adsorption of H2S on α-Al₂O₃(1-102), changing how the surface is ended"], "slab": "The slab was cut from the bulk crystal, with 3 layers of five planes, of which the lowest is held. Water was split on it, at places that were sought with the learned potential PET-MAD and ranked in r²SCAN+rVV10. Its back has the same ending, which is held too. Here its cell has 22 H, 100 O, 60 Al and S in all, on 1.22 nm², which makes 0.82 of the added species per nm². The clean face is metastable, as a rearranged form of a slab of 180 atoms lies about 0.3 eV lower in r²SCAN+rVV10.", "definition": "A binding energy is the energy that takes one electron out of that atom's core shell, with the other electrons relaxed and the nuclei held, as in the main line of an X-ray photoelectron spectrum (XPS). It counts from the clean face's vacuum level, with the substrate's own lines held where they are on the clean face, as spectra are aligned in practice. A measured spectrum counts from the sample's Fermi level, and so lies several eV lower, so it's the distances between the lines here, the substrate's included, that compare with one. A shift is this line less the other, so that a positive one is a higher binding energy. Its initial-state part is the change in the depth of the shell's Kohn–Sham level without a hole, and its final-state part is the rest, which is negative where the hole is better screened. Satellites, multiplets and vibrations are left out.", "method": "Plane-wave PAW DFT in VASP 6.6.1, in r²SCAN, HSE06 and PBEsol, all on that one structure, with a cutoff of 450 eV, real-space projectors, Gaussian smearing of 0.05 eV, the Γ point, and the Coulomb kernel cut off across the vacuum. The PAW files are H, O, Al_GW and S_GW. Each energy is the difference of two self-consistent total energies, with and without the hole (ΔSCF). The hole is spherical and has no spin, and the rest of the core is frozen. The runs have no spin. The electron leaves the slab. Our own classical correction turns the thin slab, with a hole in every cell, into a thick solid with one hole. It treats the hole as a charge in a layered dielectric (after Komsa and Pasquarello, Phys. Rev. Lett. 110, 095505, 2013), whose permittivity is the slab's own answer to a field in r²SCAN. With a hole the bands' fillings are held, with few or no empty bands, so VASP's warnings of too few bands and of their order are expected. The energy is minimised until a step gains under 3 meV, or for at most 16 steps (twice, if those still gain over 30), in PBEsol from the ground state's orbitals, and then in each other functional from the last one's. That aims at the state which grows out of the ground state, though where the hole pulls an empty level down, electrons can drift into it. Charges are Bader's, from critic2, and count the hole's own. They're only a rough guide to a shift, since a hole makes its atom's basin swell, and the border between two atoms of one element moves easily. So a species' gain of Bader electrons overstates what the hole draws from the slab, most of all where its atom is bonded to the surface. A bond here is a distance within about 0.4 Å of the sum of two covalent radii.", "scale": "The calculation gives only differences, so each functional is made to match one measured line of each element, which no shift depends on: S 2p3/2 at 170.2 eV in H2S gas (as given by Jolly, 1980); Al 2p3/2 at 72.7 eV from the Fermi level in aluminium (as given by Preobrajenski et al., 2021), with HSE06 made to match r²SCAN on AlCl3 gas instead; O 1s at 539.9 eV in H2O gas (as given by Ozaki et al., 2016). ", "known_errors": "Our lab check was on OH, water and small molecules on oxides, half of them on TiO₂. r²SCAN missed 14 measured shifts between two lines of one element in one sample by 0.30 eV on average, or 11% of their mean size (HSE06 by 0.31 eV and PBEsol by 0.29 eV), and by 1.1 at most, and had the right sign in 14 of the 14 of 0.2 eV or more. It missed 4 distances between lines of unlike elements by 0.34 eV on average, or 0.16% (HSE06 by 0.26 eV and PBEsol by 0.53 eV), and by 0.5 at most. That met our own marks. It had no case like this one, with such a species on this sort of substrate, so these values' errors may be larger. The scale of Al is set in a metallic crystal, and carries over to other materials less well. On such scales r²SCAN's binding energies of gases were off from measurements by -0.1 to +0.1 eV for Sn, -1.2 to -0.3 eV for Ti, -1.1 to -0.3 eV for Cr, +0.3 to +0.4 eV for Fe and +0.2 to +0.9 eV for Co (at most 0.3%), and no other element was tested. A distance between such a line and another element's has that error too, and shifts between like compounds should be surer. On the molecules by which we chose the PAW files, r²SCAN's shifts differed on average from those of all-electron PySCF, whose whole core relaxes, by 0.29 eV for S (6%; 6 molecules; 0.05 eV in the final-state part alone), 0.15 eV for Al (6%; 6 molecules; 0.09 eV in the final-state part alone) and 0.03 eV for O (2%; 8 molecules; 0.05 eV in the final-state part alone). In tests on a few insulators and semiconductors, a line moved by 0.03 eV on average and 0.16 at most with the holes twice as far apart, at the same coverage (21 holes, in PBEsol); by 0.03 eV on average and 0.10 at most with a thicker slab (9 holes, in PBEsol); by 0.01 eV on average and 0.08 at most with a finer k-mesh (15 holes, in PBEsol); by 0.03 eV on average and 0.13 at most with a cutoff of 600 eV and exact projectors (9 holes, in r²SCAN). Between our thin slabs of one compound, the distance of the substrate's own lines from each other varies by up to about 0.4 eV (0.7 in SrTiO₃). No shift of a surface species from a free molecule was checked against measurements, and such a one also has the error of the face's vacuum level. The lines are for this coverage, and include the field of the species in the other cells. In three PBEsol tests outside metals, a quarter of the coverage moved a line by 0.14 to 0.37 eV, or 14 to 27% of the species' change to the vacuum level. A line also depends on its structure: bonds 0.02 Å shorter moved one molecule's Hf 4f by 0.22 eV.", "substrate": {"about": "Its own lines are of a hole on one atom near the clean slab's middle, which is only 6 Å under its outermost atoms, moved by their initial-state shifts to the mean of that element's atoms there.", "binding_energy_eV": {"Al 2p3/2": {"r²SCAN": 78.97, "HSE06": 78.89, "PBEsol": 78.68}, "O 1s": {"r²SCAN": 535.82, "HSE06": 535.76, "PBEsol": 535.87}}, "electronic_permittivity_in_the_slab's_middle_in_r²SCAN": 3.1, "change_of_the_vacuum_level_from_the_clean_face's_in_r²SCAN_eV": 0.3}, "lines": [{"line": "S 2p3/2", "atom": "S1", "which_is": "S in SH, bonded to H, and to Al of the surface", "atoms_like_it_with_itself": 1, "bond_lengths_ang": {"H": [1.35], "surface Al": [2.35]}, "hydrogen_bonds": ["accepted from O, 2.12 Å from the H"], "height_over_the_clean_face's_outermost_heavy_atom_ang": 0.6, "binding_energy_eV": {"r²SCAN": 166.68, "HSE06": 166.68, "PBEsol": 166.71}, "shifts": [{"from": "free H2S's S bonded to 2 H", "eV": {"r²SCAN": -3.52, "HSE06": -3.52, "PBEsol": -3.49}, "initial-state_part_in_r²SCAN_eV": -1.57, "final-state_part_in_r²SCAN_eV": -1.95}], "in_r²SCAN": {"bader_charge_without_and_with_the_hole_e": [-0.69, -0.36], "species'_gain_of_bader_electrons_with_the_hole": 0.23, "correction_for_the_hole's_images_already_included_eV": 2.95}}, {"line": "Al 2p3/2", "atom": "Al2", "which_is": "surface Al bonded to 5 O, and to S of the species", "atoms_like_it_with_itself": 1, "bond_lengths_ang": {"O": [1.89, 1.89, 1.94, 1.96, 2.06], "species S": [2.35]}, "height_over_the_clean_face's_outermost_heavy_atom_ang": -1.6, "binding_energy_eV": {"r²SCAN": 79.18, "HSE06": 79.12, "PBEsol": 78.89}, "shifts": [{"from": "the substrate's own line", "eV": {"r²SCAN": 0.21, "HSE06": 0.23, "PBEsol": 0.21}, "initial-state_part_in_r²SCAN_eV": 0.25, "final-state_part_in_r²SCAN_eV": -0.04}], "in_r²SCAN": {"bader_charge_without_and_with_the_hole_e": [2.48, 2.77], "correction_for_the_hole's_images_already_included_eV": 2.76}}, {"line": "O 1s", "atom": "O3", "which_is": "surface O bonded to 2 H and Al", "atoms_like_it_with_itself": 1, "bond_lengths_ang": {"H": [0.99, 1.01], "Al": [1.9]}, "hydrogen_bonds": ["donated to O, 1.57 Å from the H", "donated to O, 1.81 Å from the H"], "height_over_the_clean_face's_outermost_heavy_atom_ang": 0.0, "binding_energy_eV": {"r²SCAN": 538.04, "HSE06": 538.03, "PBEsol": 537.92}, "shifts": [{"from": "the substrate's own line", "eV": {"r²SCAN": 2.22, "HSE06": 2.27, "PBEsol": 2.05}, "initial-state_part_in_r²SCAN_eV": 1.26, "final-state_part_in_r²SCAN_eV": 0.96}], "in_r²SCAN": {"bader_charge_without_and_with_the_hole_e": [-1.47, -0.95], "correction_for_the_hole's_images_already_included_eV": 2.86}}, {"line": "Al 2p3/2", "atom": "Al4", "which_is": "surface Al bonded to 6 O", "atoms_like_it_with_itself": 1, "bond_lengths_ang": {"O": [1.78, 1.88, 1.9, 1.96, 2.01, 2.04]}, "height_over_the_clean_face's_outermost_heavy_atom_ang": -1.6, "binding_energy_eV": {"r²SCAN": 79.23, "HSE06": 79.18, "PBEsol": 78.93}, "shifts": [{"from": "the substrate's own line", "eV": {"r²SCAN": 0.27, "HSE06": 0.29, "PBEsol": 0.26}, "initial-state_part_in_r²SCAN_eV": 0.03, "final-state_part_in_r²SCAN_eV": 0.24}], "in_r²SCAN": {"bader_charge_without_and_with_the_hole_e": [2.51, 2.96], "correction_for_the_hole's_images_already_included_eV": 2.72}}], "agreement_of_the_functionals": {"shifts_whose_sign_they_agree_on": 4, "shifts_whose_sign_they_disagree_on": 0, "their_mean_span": "0.08 eV, or 5% of the shifts' mean size"}, "clean_face's_top_atoms'_binding_energies_in_r²SCAN_eV": ["O bonded to H and Al, 0.0 Å deep: 536.35", "Al bonded to 6 O, 1.5 Å deep: 79.19", "O bonded to H and 3 Al, 1.3 Å deep: 537.24", "Al bonded to 5 O, 1.8 Å deep: 79.44", "O bonded to 3 Al, 1.4 Å deep: 534.99", "O bonded to 4 Al, 2.3 Å deep: 535.87", "Al bonded to 6 O, 3.1 Å deep: 79.00", "O bonded to 4 Al, 3.5 Å deep: 535.55", "O bonded to 4 Al, 3.5 Å deep: 536.12"], "structure": {"about": "In Å, with z along the outward normal. The atoms with lines are numbered, and the rest of the species and the slab's nearest atoms follow.", "cell_ang": [[10.798, 0.0, 0.0], [0.674, 11.272, 0.0], [0.0, 0.0, 24.0]], "atoms": ["S1 0.00 0.00 0.00", "Al2 0.52 -0.75 -2.16", "O3 -1.96 -2.26 -0.56", "Al4 -2.81 -1.80 -2.20", "H 0.98 0.92 -0.11", "H -1.01 -2.39 -0.80", "H -2.23 -3.21 -0.33", "O -3.80 -0.35 -1.96", "O -1.27 -0.99 -2.91", "O 0.38 -2.63 -1.94", "O 2.39 -0.78 -1.92", "O 0.39 1.03 -2.93", "O -4.29 -3.04 -1.87", "O -3.62 -1.91 -4.03", "O -2.04 -3.54 -2.93", "O 0.97 -1.43 -4.05", "H -1.49 0.97 -1.15", "H -4.02 -3.72 -1.22", "H 2.78 -1.42 -1.23", "O -2.59 -4.72 -0.56", "Al -0.56 -2.66 -3.66", "Al -3.83 -3.80 -3.71", "Al -4.67 -0.43 -3.64", "O 2.83 1.88 -1.97", "Al 2.78 -1.57 -3.74", "Al -1.43 0.67 -3.72", "O -1.85 1.52 -1.91", "H 2.12 3.84 0.18", "O -3.22 0.82 -4.07"]}, "run_times": ["the ground state of a slab in VASP, in PBEsol and then r²SCAN and then HSE06, with its answer to a field (183 atoms): 2,099 s on 16 vCPUs (AMD EPYC).", "a core hole of a slab in VASP, in PBEsol and then r²SCAN and then HSE06, 4 runs (183 atoms): 873 to 1,307 s each on 16 vCPUs (AMD EPYC, Intel Xeon)."]}